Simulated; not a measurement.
{"formula": "ZrRuIrGa", "space_group": "F-43m", "property": "surface energy and work function", "of": {"face": "(1 0 0)", "termination": "half a plane of RuIr, with ZrGa at 1.57 Å beneath it as cut"}, "method": {"name": "r²SCAN on a slab", "program": "dft", "known_error": "In our r²SCAN tests, work functions were 0.2 eV too low on average and up to 0.7 (37 faces of 16 crystals), and five elements' mean surface energies within 21% of measurement; compounds' are untested."}, "notes": ["The surface stress is rough: in our test on one face of a metal, it went from 0.8 to 1.9 N/m with the mesh and the thickness.", "The cut leaves half of one plane on each side, and a face that ends in a whole plane can have very different values.", "The cut breaks 20.3 Ru–Ir (3.14 Å), 10.1 Ir–Ga (2.72 Å), 10.1 Ru–Ga (2.72 Å), 10.1 Zr–Ga (3.14 Å), 10.1 Zr–Ir (2.72 Å) and 10.1 Zr–Ru (2.72 Å) bonds per nm², for the two new faces together.", "The slab is bare and stoichiometric. A learned potential (PET-OMat) chose its cut and starting positions, from which r²SCAN relaxed it. A reconstruction may have been missed, and no other thickness was tried.", "The values leave out spin–orbit coupling."], "caution": "The crystal's structure or ground state is in some doubt; see the notes after the results.", "values": {"surface_energy_J_per_m2": 2.49, "work_function_eV": 3.69, "tensile_surface_stress_averaged_over_directions_N_per_m": 3.1, "outer_atoms_move_out_from_slab_middle_A": {"Ru": -0.3, "Ir": -0.31}}, "structure": {"cell": {"a": 6.285}, "sites": [["Zr", "4a", 0, 0, 0], ["Ru", "4c", 0.25, 0.25, 0.25], ["Ir", "4d", 0.75, 0.75, 0.75], ["Ga", "4b", 0.5, 0.5, 0.5]], "relaxed_in": "r²SCAN", "starting_structure": "a calculated one from the Open Quantum Materials Database", "slab": {"atoms": 40, "thickness_A": 15.7, "surface_cell": {"a": 6.29, "b": 6.29, "gamma": 90.0}}}, "ground_state": {"method": "r²SCAN", "program": "dft", "energy_above_hull_meV_per_atom": 0, "magnetic_order": "none"}, "notes_on_the_results": {"notes": ["Another cut of this face gives 2.7 J/m², as the mean of its two sides.", "The remaining notes are on the crystal's structure and ground state.", "The ground state's bands, in r²SCAN, touch or overlap only slightly, and that functional can close a real gap."]}, "run_times": {"this_property": ["The learned potential PET-OMat, first guess at the structure, which DFT may not use (4 atoms): 8 s on 4 vCPUs (AMD EPYC).", "The learned potential PET-OMat, screening and relaxations of candidate slabs, 3 runs (at most 112 atoms): from 24 s (1 face) to 60 s (8 faces) on 16 vCPUs (AMD EPYC), summing to 1.8 min.", "r²SCAN relaxation in a fixed cell, 5 runs (cell with vacuum): from 17 s (16 atoms, 81 k-points, 5 steps) to 96 s (32 atoms, 45 k-points, 7 steps) on 16 vCPUs (AMD EPYC), summing to 4.3 min.", "r²SCAN single point, 6 runs: from 12 s (16 atoms, 169 k-points, cell with vacuum) to 82 s (32 atoms, 104 k-points, cell with vacuum) on 16 vCPUs (AMD EPYC), summing to 4.0 min.", "r²SCAN single point, 4 runs: from 47 s (4 atoms, 3,042 k-points) to 89 s (4 atoms, 3,510 k-points) on 4 vCPUs (AMD EPYC), summing to 4.3 min.", "Together these used 3.0 vCPU-hours.", "These runs were for 5 cuts of its faces together."]}}